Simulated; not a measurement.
{"formula": "Pb2NdAl3O8", "space_group": "Pn-3m", "property": "lattice thermal conductivity", "of": {"temperature_K": 600}, "method": {"name": "the phonons' Boltzmann equation with three-phonon, four-phonon and isotope scattering, and wave-like tunnelling between branches, on forces from r²SCAN", "program": "Our DFT code, phono3py 4.13 and FourPhonon 1.3, with our own scripts for the force constants", "known_error": "In our tests near 300 K, some in PBEsol, crystals that were too anharmonic for this method or had imaginary modes came out at 0.3 to 4 times the measured value."}, "notes": ["An element's sites are numbered in the order in which the structure lists them.", "Wavevectors q are in the reciprocal axes of the conventional cell.", "The vibrations are calculated without spin–orbit coupling, which can shift them with such heavy atoms.", "Our tests of these vibrations against measurement had no crystal with a partly filled 4f shell in the core.", "The remaining notes are on the crystal's structure and ground state.", "Nd is calculated as trivalent, with its 4f electrons held in the core, so their moment and levels are left out. Its PAW file is pslibrary's, regenerated with an added f projector that was set by agreement with VASP.", "The gap in r²SCAN is usually too narrow, but the 4f levels that are left out, above all Pr's and Tb's, can really lie inside a wide gap, and make the real one narrower still.", "With spin–orbit coupling a gap in r²SCAN is usually too narrow, so it needn't be nearer the real one than the gap without.", "The ground state's values with spin–orbit coupling are our DFT code's without it, plus the changes that VASP finds in r²SCAN, since our DFT code can't add it with our PAW files that hold 4f electrons in the core."], "caution": "Some of these results are doubtful; see the notes after them.", "values": {"conductivity_W_per_m_K": null}, "structure": {"origin_choice": 2, "cell": {"a": 9.546}, "sites": [["Pb", "8e", 0.3827, 0.3827, 0.3827], ["Nd", "4b", 0, 0, 0], ["Al", "12f", 0.5, 0.25, 0.75], ["O", "8e", 0.1418, 0.1418, 0.1418], ["O", "24k", 0.0938, 0.0938, 0.7635]], "relaxed_in": "r²SCAN", "starting_structure": "a measured one from the Crystallography Open Database"}, "ground_state": {"method": "r²SCAN", "program": "our DFT code", "energy_above_hull_meV_per_atom": 16, "magnetic_order_without_4f_moments": "none"}, "notes_on_the_results": {"notes": ["The conductivity isn't settled, since at 600 K the calculated widths of its phonons are on average 12.0% of their frequencies, and we trust this perturbation theory only up to 8%. Without four-phonon scattering, whose calculated rates are unsure once they are so high, the mean width would be 7.9%. The fitted force constants give no imaginary phonon.", "The solution itself came to 1.36 W/(m K), as a mean over directions. That and the figures below may be far off, and count as no values. In our tests, crystals that were too anharmonic mostly came out at 0.4 to 0.9 times their measured conductivities, but CuI at 4 times. The force constants were fitted to the forces in 22 randomly displaced supercells, with Born charges found by perturbation theory in our DFT code with r²SCAN.", "The heat capacity is 2.43 MJ/(m³ K). In displacements as large as classical thermal motion's, the cubic forces are 22% of the harmonic ones. The strongest bonds set that figure, which says little of a loosely held atom. Over all the modes, most of which carry little heat, the phonons' widths are on average 12.0% of their frequencies, and would be 7.9% without four-phonon scattering. Four-phonon collisions make 24% of the scattering of those that carry the heat.", "Half of the heat is carried by phonons below 94 cm⁻¹, and nine tenths below 572, in a spectrum that reaches 978 and whose widest gap runs from 729 to 849. Half is carried by free paths of over 0.86 nm, in modes that hold 5.0% of the heat capacity. Half is carried by phonons that are faster than 1.7 km/s, and half by those that live longer than 0.47 ps. These medians follow whichever modes still carry the heat, so more scattering can raise them.", "By frequency, in steps of 100 cm⁻¹ from zero, the shares of the heat are 51, 11, 8, 5, 10, 7 and 6%, with 2% above 700. By branch, counted from the lowest at each wavevector, the first 6 carry 17, 11, 9, 1, 0 and 0%, and the other 162 together 62%.", "These are the 8 modes with the largest shares of the heat on this mesh of 125 wavevectors, each with its number of equivalent wavevectors, its frequency, speed and lifetime, and their joint share: branch 3 at q = (1/5, 0, 0), ×6, 30 cm⁻¹, 2.9 km/s, 6.8 ps, 6.8%; branch 2 at q = (1/5, 0, 0), ×6, 21 cm⁻¹, 2.3 km/s, 9.5 ps, 6.1%; branch 1 at q = (1/5, 0, 0), ×6, 21 cm⁻¹, 2.3 km/s, 9.5 ps, 6.1%; branch 1 at q = (1/5, 1/5, 0), ×12, 21 cm⁻¹, 1.6 km/s, 12 ps, 6.0%; branch 1 at q = (1/5, 1/5, 1/5), ×8, 26 cm⁻¹, 1.3 km/s, 11 ps, 2.2%; branch 2 at q = (1/5, 1/5, 1/5), ×8, 26 cm⁻¹, 1.3 km/s, 11 ps, 2.2%; branch 3 at q = (1/5, 1/5, 0), ×12, 38 cm⁻¹, 1.6 km/s, 3.4 ps, 1.9%; branch 14 at q = (2/5, 2/5, 1/5), ×24, 64 cm⁻¹, 3.1 km/s, 0.55 ps, 1.7%. The modes nearest Γ also stand for the longer waves that the mesh misses, so their shares, and those of the lowest frequencies, depend on the mesh. The four-phonon rates are sampled at random, so the lifetime and share of a mode that is scattered mostly that way can be far off.", "It would be 11% higher without four-phonon scattering, the same with one isotope of each element, and the same by relaxation times. Tunnelling between modes gives 74% of it, or 1.0 W/(m K), which is left out of the shares of the heat above. Our own correction for the longest sound waves, which phono3py's mesh samples poorly, gives 3% of the conductivity. In grains of 100 nm, whose walls scatter every phonon, it is 1.34 W/(m K), or 99% as much. That includes 1.0 W/(m K) of tunnelling, which was calculated again with the walls' scattering added to the modes' widths. Of the heat in those grains, tunnelling aside, half is carried below 114 cm⁻¹ and nine tenths below 580, and the lowest three branches carry 33%. Tunnelling isn't calculated again for the mean values without four-phonon scattering and with one isotope of each element, but is held at 1.0 W/(m K).", "By the fitted force constants, the lowest optical mode at Γ is 45 cm⁻¹, with 35% of its kinetic energy on Pb, 31% on Nd, 24% on O (23% on O2) and 10% on Al; and the lowest mode of the waves that double the cell, at R, is 12 cm⁻¹, with 81% of its kinetic energy on O (81% on O2) and 16% on Al. Under 40 cm⁻¹ the fit can be off by tens of cm⁻¹, and can hide a weak instability. A mode can be low because its atoms are heavy, so these shares needn't show which atom is held most loosely.", "At 600 K its phonons are strongly damped. Heat then also shifts their frequencies, which is left out, and can change the value by a third or more. The 4f levels of Nd, which scatter phonons and hold heat in a real crystal, are left out.", "In its harmonic spectrum, by frozen waves, a mode at Γ or on the zone's boundary is too soft, beside the calculation's noise, to be sure of its frequency or that it's real.", "The remaining notes are on the crystal's structure and ground state.", "The ground state's band edges weren't searched for again with spin–orbit coupling, so its gap with that may be too wide."]}, "run_times": {"this_property": ["Drawing of randomly displaced supercells: 3 s on 4 vCPUs (AMD EPYC).", "Our DFT code, r²SCAN single point, 26 runs: from 19 s (224 atoms, 1 k-point) to 71 s (280 atoms, 2 k-points) on 16 vCPUs, summing to 15 min.", "Our DFT code, r²SCAN DFPT permittivity and Born charges with their ground state (56 atoms, 3×3×3 k-mesh): 2.3 min on 16 vCPUs (AMD EPYC).", "phono3py and FourPhonon, phonon Boltzmann transport with three-phonon scattering and randomly sampled four-phonon processes, after a fit of force constants to given forces (56 atoms, 125 three-phonon q-points): 6.1 min on 16 vCPUs (AMD EPYC).", "Together these used 6.3 vCPU-hours."]}}